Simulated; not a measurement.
{"formula": "CrMn2Ir", "space_group": "P4/mmm", "property": "Mössbauer parameters", "of": {"nucleus": "193Ir"}, "method": {"name": "r²SCAN", "program": "dft", "known_error": "These runs use the DFT code's usual PAW data, as the ground state did."}, "notes": ["The hyperfine field rests on the calculated magnetic order, leaves out its orbital and dipolar parts, which can be as large, and isn't given as a value. It has hardly been tested at this nucleus, and may be several times off.", "Spin–orbit coupling is left out, which can move the gradients at and beside Ir. In our tests it moved some heavy elements' by next to nothing, and Bi's in Bi₂Se₃ by over half.", "The gradients are those of the magnetic state, whose order, uneven filling of the orbitals or slight distortion can give a site a gradient or an asymmetry that the structure's symmetry forbids.", "The remaining notes are on the crystal's structure and ground state.", "r²SCAN puts the magnetic metals Cr, Fe and Co too low in energy beside many of their compounds, so one that has been made can seem unstable, most of all where that element is among its competing phases.", "r²SCAN can give a metal moments that are too large, or that the real one lacks, and can choose the wrong order.", "r²SCAN's large moments on Mn made several metals' volumes over 5% too large in our tests."], "caution": "The crystal's structure or ground state is in some doubt; see the notes after the results.", "values": {"sites": {"Ir": {"isomer_shift_mm_per_s": 0.62, "quadrupole_splitting_mm_per_s": 1.92, "Vzz_1e21_V_per_m2": 12.5, "asymmetry": 0, "Vzz_axis": "along c", "contact_hyperfine_field_T": null}}}, "structure": {"cell": {"a": 4.133, "c": 3.282}, "sites": [["Cr", "1a", 0, 0, 0], ["Mn", "2e", 0, 0.5, 0.5], ["Ir", "1c", 0.5, 0.5, 0]], "relaxed_in": "r²SCAN", "starting_structure": "a calculated one from the Alexandria database"}, "ground_state": {"method": "r²SCAN", "program": "dft", "energy_above_hull_meV_per_atom": 7, "magnetic_order": "ferrimagnetic"}, "notes_on_the_results": {"notes": ["The parameters are for atoms at rest. Velocities are for the γ ray of 73 keV. The splitting has the sign of eQVzz, for the ground level's tabulated quadrupole moment Q of +751 mb (Stone, IAEA, INDC(NDS)-0833, 2021).", "At Ir the calculation gives a contact hyperfine field of −83.2 T, counted as positive along the crystal's net spin moment.", "By Löwdin's projections in the DFT code, Ir's d orbitals hold 8.19 electrons, and dxy + dx²−y² − (dxz + dyz)/2 − dz² is +0.04, with z along the axis of Vzz. These counts move charge from anions to cations, so they compare only between sites with like neighbours, and to about 0.03 electron. A positive imbalance makes Vzz more positive, but uneven p orbitals, which aren't counted, often outweigh it.", "The isomer shift is against Ir metal, from the density at the nucleus by a straight line that is fitted to the measured shifts of 7 sites. So few sites make the known error itself unsure, and five of them are complex ions, which we calculated in salts of our own choice.", "The remaining notes are on the crystal's structure and ground state.", "The crystal's relaxation moved far from the starting structure.", "The crystal lies 7 meV per atom above another structure of this formula, one built by analogy with a form of CrMn₂Co, in space group Fm-3m."]}, "run_times": {"this_property": ["r²SCAN single point with electric field gradients (4 atoms, 17,328 k-points, spin-polarised): 93 s on 16 vCPUs (Intel Xeon).", "r²SCAN single point with electric field gradients on a coarser k-mesh as a check (4 atoms, 6,664 k-points, spin-polarised): 3.4 min on 4 vCPUs (Intel Xeon).", "r²SCAN single point (4 atoms, 3,584 k-points, spin-polarised): 71 s on 4 vCPUs (AMD EPYC).", "Together these used 43 vCPU-minutes."]}}